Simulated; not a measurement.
{"formula": "CrSbO4", "space_group": "Cmmm", "property": "dielectric response", "method": {"name": "r²SCAN+U (U = 1 eV on Cr) finite displacements for the vibrations and the Born charges, by forces and Berry phases, and HSE06 perturbation theory for the electronic permittivity, at 0 K, in its magnetic order and averaged over that order's domains", "program": "dft", "known_error": "In our tests of this method on magnetic insulators in which HSE06 gave a value, most of them with a U, the electronic permittivity was typically 5% from the measured one (12 crystals, whose mean errors reached 10%), and the static one typically 7% (15, many measured at room temperature, whose mean errors reached 21%)."}, "notes": ["The indices and the reflectance, at normal incidence, hold well below the gap and above the vibrations, and the polarisability is by Clausius and Mossotti's relation. A single permittivity is a mean over directions, and the single index and the reflectance follow from the mean electronic permittivity. The principal indices are listed lowest first, and the birefringence is their spread.", "Tensors have x along a and y in the plane of a and b, and a Born tensor is that of the atom at its site's listed position, with a row for each direction of the field. An element's sites are numbered in the structure's order.", "The listed frequencies are harmonic, at Γ and transverse, with each degenerate set given once. Stability away from Γ wasn't calculated.", "The values leave out spin–orbit coupling.", "The remaining notes are on the crystal's structure and ground state.", "In our tests on oxides, the gap in r²SCAN with a U missed measured ones by 0.5 eV on average, and was about as often too wide as too narrow.", "r²SCAN+U can choose the wrong magnetic order, or give one to a crystal that really has none."], "caution": "Some of these results are doubtful; see the notes after them.", "values": {"static_permittivity": 10.4, "electronic_permittivity": 4.4, "ionic_permittivity": 5.96, "refractive_index": 2.1, "principal_refractive_indices": [2.011, 2.097, 2.181], "birefringence": 0.17, "reflectance_below_the_gap": 0.126, "electronic_polarisability_Å3_per_formula_unit": 8.22, "static_permittivity_tensor": [[10.0, 0, 0], [0, 10.1, 0], [0, 0, 11.0]], "electronic_permittivity_tensor": [[4.4, 0, 0], [0, 4.05, 0], [0, 0, 4.76]], "born_charges_e": [{"site": "Cr", "mean": 3.4, "tensor": [[2.65, 0, 0], [0, 3.65, 0], [0, 0, 3.89]]}, {"site": "Sb", "mean": 5.06, "tensor": [[5.47, 0, 0], [0, 4.27, 0], [0, 0, 5.45]]}, {"site": "O1", "mean": -2.1, "tensor": [[-2.77, 0, 0], [0, -1.13, 0], [0, 0, -2.41]]}, {"site": "O2", "mean": -2.13, "tensor": [[-1.29, 0, 0], [0, -2.83, 0], [0, 0, -2.26]]}], "infrared_active_frequencies_cm-1": [205, 282, 311, 355, 379, 503, 581, 590, 674], "permittivity_that_each_adds": [0.21, 0.62, 1.21, 0.59, 0.08, 1.85, 0.81, 0.01, 0.58], "other_optical_frequencies_cm-1": [130, 400, 504, 521, 688, 781], "highest_polar_longitudinal_frequency_cm-1": 816}, "structure": {"cell": {"a": 6.391, "b": 6.563, "c": 3.09}, "sites": [["Cr", "2a", 0, 0, 0], ["Sb", "2c", 0.5, 0, 0.5], ["O", "4h", 0.1948, 0, 0.5], ["O", "4i", 0, 0.3049, 0]], "relaxed_in": "r²SCAN+U (U = 1 eV on Cr)", "starting_structure": "a calculated one from the Materials Project"}, "ground_state": {"method": "r²SCAN+U", "program": "dft", "energy_above_hull_meV_per_atom": 10, "magnetic_order": "antiferromagnetic"}, "notes_on_the_results": {"notes": ["Those differ slightly, which adds to the error of any difference between the runs, and can by itself fail a check.", "Perturbation theory here doesn't take r²SCAN with spin, so the electronic permittivity is HSE06's, on the same structure. The field's k-mesh was a little too coarse. So HSE06's response is corrected by half of the change that PBEsol+U shows from that mesh to a converged one, since HSE06's electronic permittivity changed by about that share in our tests. Uncorrected, the mean electronic permittivity is 4.36.", "Of the 5.96 that the ions add to the mean permittivity, 1.85 comes from the vibration at 503 cm⁻¹ (kinetic energy 67% O and 26% Cr), 1.21 from that at 311 cm⁻¹ (80% O and 15% Cr) and 0.81 from that at 581 cm⁻¹ (88% O and 12% Sb). The lowest vibration that adds 0.1 or more is at 205 cm⁻¹ (49% Cr, 37% Sb and 14% O), and adds 0.21. The polar vibrations' mean frequency, weighted by what each adds and taken over inverse squares, is 379 cm⁻¹.", "The lowest optical vibration's kinetic energy is 100% O, and the highest one's 100% O.", "The structure's symmetry forbids piezoelectricity.", "For comparison, the crystal was relaxed again and calculated wholly in PBEsol, with a U of 2.8 eV on Cr. Its volume there is 0.1% larger. Its gap on the k-mesh is then 1.08 eV. That gives a mean electronic permittivity of 5.33 and a static one of 11.6, with the lowest vibration at 112 cm⁻¹. That relaxation, and any run in PBEsol with phonons or Berry phases, count in this record's times, but not in its values.", "The remaining notes are on the crystal's structure and ground state.", "The crystal lies 10 meV per atom above another structure of this formula, one built by analogy with a form of VSbO₄, in space group I4_1md."]}, "run_times": {"this_property": ["r²SCAN+U finite-difference Γ-point phonons with their ground state (12 atoms, 120 k-points, spin-polarised): 74 s on 16 vCPUs (AMD EPYC).", "r²SCAN+U single point with Berry-phase polarisation, 13 runs (12 atoms, 280 k-points, spin-polarised): 10 to 31 s each on 16 vCPUs (AMD EPYC), summing to 4.6 min.", "HSE06 single point (12 atoms, 32 k-points, spin-polarised): 18 s on 16 vCPUs (AMD EPYC).", "HSE06 DFPT permittivity and Born charges with their ground state (12 atoms, 32 k-points, spin-polarised): 11 min on 16 vCPUs (AMD EPYC).", "PBEsol+U single point, 2 runs (12 atoms, spin-polarised): 10 s (72 k-points) and 22 s (280 k-points) on 4 vCPUs.", "PBEsol+U single point (12 atoms, 288 k-points, spin-polarised): 24 s on 4 vCPUs (AMD EPYC).", "PBEsol+U single point with band energies, 3 runs (12 atoms, 288 k-points, spin-polarised): from 9 s (bands at 45 k-points) to 14 s (bands at 158 k-points) on 16 vCPUs (AMD EPYC), summing to 35 s.", "PBEsol+U DFPT permittivity and Born charges with their ground state (12 atoms, 32 k-points, spin-polarised): 38 s on 16 vCPUs (AMD EPYC).", "PBEsol+U DFPT permittivity and Born charges with their ground state (12 atoms, 180 k-points, further k-points of its own for the field's response, spin-polarised): 34 s on 16 vCPUs (AMD EPYC).", "PBEsol+U relaxation (12 atoms, 72 k-points, spin-polarised, 5 steps): 17 s on 4 vCPUs (Intel Xeon Platinum 8488C).", "PBEsol+U single point with band energies (12 atoms, 280 k-points, bands at 158 k-points, spin-polarised): 12 s on 16 vCPUs (AMD EPYC).", "PBEsol+U single point with band energies, 2 runs (12 atoms, 280 k-points, spin-polarised): 11 s (bands at 31 k-points) and 40 s (bands at 20 k-points) on 4 vCPUs.", "PBEsol+U DFPT Γ-point phonons, permittivity and Born charges with their ground state (12 atoms, 180 k-points, further k-points of its own for the field's response, spin-polarised): 78 s on 16 vCPUs (AMD EPYC).", "Together these used 5.6 vCPU-hours."]}}